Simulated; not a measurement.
{"fragment": "SiHCl2", "formula": "SiHCl2", "covered_by": "Cl*, 10 in the cell, or 8.0 a nm²", "face": "tetragonal WSi₂(112)", "about": "Part of a network of reactions for the thermal atomic layer deposition of WSi2 on itself. The slab was cut from the crystal at rev-vdW-DF2's lattice (a = 3.226, c = 7.858 Å), and is 8.4 Å thick, with its lowest 57% of atoms held and Si outermost. In rev-vdW-DF2 it had the lowest surface energy of 19 endings of 9 low-index faces that aren't polar, each in its smallest cell, at chemical potentials midway between those of the film's equilibria with its two neighbouring solids. In rev-vdW-DF2's tests of this slab with Cl, CO and an adatom, a finer k-mesh than the energies' moved an energy of adsorption by up to 0.005 eV (0.3%), a wider cell (where the site was the same) by 0.04 eV (2.4%), and more held layers by 0.09 eV (5.5%), where the percentages are of those energies' mean size. Its outer atoms shift off their symmetric places, in patterns that lie within 0.02 eV a cell of one another. The film is taken to be this form of the crystal, though it may grow in another, or be amorphous.", "method": "Plane-wave PAW DFT in our DFT code. rev-vdW-DF2 made the structures and vibrations, from starts that learned potentials proposed, and r²SCAN+rVV10, optB88-vdW and RPBE are single points on those structures. optB88-vdW is close kin to rev-vdW-DF2, so their agreement shows little. RPBE has no dispersion, so it binds large fragments too weakly, to the slab and to each other. A star marks what is adsorbed. Energies are electronic, with no zero-point energy unless they say so. PET-MAD ran with D3 dispersion. The slab is W24Si60, with its lowest 48 atoms held, in a cell of 1.24 nm² by 25 Å, with a dipole correction. Its k-mesh is 2×2 shifted for structures and 3×3 for energies, which are extrapolated from a Gaussian smearing of 0.2 eV. Each energy had a search for lower electronic states. rev-vdW-DF2's also tested for a magnet, and the other methods have spin only where it found one. In a bond or a structure the slab's atoms are marked (s) and the layer's (l), and z is from the slab's highest atom under the layer alone. Atoms count as bonded within 1.22 times the sum of their covalent radii plus 0.1 Å, and hollows of different stacking aren't told apart. Wavenumbers are with the slab held still, so by the reduced mass the stretch of a bond to one of its atoms is too low, by up to about half where that atom is much the lighter. The layer is held still too, so the stretch of a heavy atom's bond to one of its light atoms can be several times too low. The layer's copies are spectators, and whatever the equation names is added to them. Every structure has that same count, which stay whole on the slab but are arranged anew, and its energy is taken against the layer alone, as its own search arranged it, which needn't be the lowest way. What is added can squeeze the spectators into the rest of a small cell, which can cost more than on a wide face at this coverage. Only a metal atom that is added, bare or in a complex, may bond to spectators, and not if one of its ligands is their like. Any other bond to one counts as another species, and so as another step. Whether such a layer would form, or last at a process's temperature, isn't tested here.", "the_layer_alone_in_rev-vdW-DF2": {"copies_by_their_bonds": {"Cl to 1 Si": 9, "Cl to 1 Si and 1 W": 1}, "it_rebuilds_the_face": "It moves atoms of the slab by up to about 1.8 Å."}, "known_errors": ["Against 9 binding energies of H, O and small molecules on Ru, Rh and Ir, derived from measurements, the mean absolute error was 0.33 eV (29% of the mean size) in rev-vdW-DF2, 0.49 (43%) in r²SCAN+rVV10, 0.33 (29%) in optB88-vdW and 0.29 (25%) in RPBE. In rev-vdW-DF2, all of them were too strong. RPBE's error is mostly that of NH₃ and two alkanes, which it binds too weakly or not at all. In rev-vdW-DF2, 7 differences between them of over 0.2 eV (0.61 on average) were 25% off, and 100% had the right sign. So rev-vdW-DF2 missed our pass mark (0.2 eV and 25%, with differences under 50% off and 85% right in sign). Trends between faces are barely tested. No measured case had a halogen, a precursor or a large ligand, or was on Mo or a compound.", "That check is of clean faces. Among spectators only two values were checked, water's binding among O on Ru and CO's barrier to burning among O on Rh (with 0.44 of a layer, against the measured 0.5), and the mean absolute error was 0.18 eV (20% of the mean size) in rev-vdW-DF2, 0.33 (37%) in r²SCAN+rVV10, 0.18 (21%) in optB88-vdW and 0.27 (30%) in RPBE. These are too few for a pass.", "A lower arrangement may exist. A fragment that is no step's reactant has seldom had such a start.", "Of 161 random states and tops on covered faces, a search twice as long from another seed found one lower by over 0.1 eV for 29 (18%), by 1.12 eV at most, and only a higher one for 25. It found one for 1 of the 2 that had none.", "In 14 random cases with no spin in the narrower cells, VASP's r²SCAN+rVV10 gave the saddles' heights over their two ends within 0.008 eV of this program's on average (1.0% of their mean size), and 0.04 eV at worst."], "search": "The learned potential PET-MAD relaxed 124 starts, and then 64 changes to the lowest. Some were set aside, as a spectator rose out of contact with the slab (18 starts); it bonded to a spectator (15 starts); one of the slab's atoms left its site (3 starts); it broke up (2 starts). Another learned potential relaxed the lowest again. DFT relaxed 3 of the proposed structures.", "reaction": "2 HCl(g) + SiH4(g) → SiHCl2* + 2.5 H2(g)", "its_energy_eV": {"covered": {"rev-vdW-DF2": -1.12, "r²SCAN+rVV10": -1.07, "optB88-vdW": -1.26, "RPBE": 0.28, "range": "1.54 eV, 165% of their mean size (0.19 eV without RPBE)", "signs": "differ, but only by RPBE's"}, "clean": {"rev-vdW-DF2": -2.65, "r²SCAN+rVV10": -2.79, "optB88-vdW": -2.75, "RPBE": -1.94}}, "rise_from_the_clean_face_eV": {"rev-vdW-DF2": 1.53, "r²SCAN+rVV10": 1.72, "optB88-vdW": 1.49, "RPBE": 2.22, "range": "0.73 eV, 42% of their mean size (0.23 eV without RPBE)", "signs": "agree"}, "in_rev-vdW-DF2": {"bonded": "Si to 1 Si", "bonded_on_the_clean_face": "Si to 1 Si", "bonds_to_the_slab_Å": {"Si2–Si(s)": [2.42]}, "own_bonds_Å": {"Cl1–Si2": 2.08, "Si2–H3": 1.48, "Si2–Cl4": 2.06}, "bader_charge_e": -0.02, "bader_charges_e": {"Cl1": -0.73, "Si2": 2.05, "H3": -0.61, "Cl4": -0.72}, "work_function_eV": {"the_layer_alone": 5.57, "with_it": 5.76}, "wavenumbers_cm-1": "57 78 90 101 118 201 269 484 523 686 797 2203", "to_the_nearest_spectators_Å": ["H3–Cl(l) 2.79", "Si2–Cl(l) 3.06", "Cl1–Cl(l) 3.21"], "structure_Å": "Cl1 0.00 0.00 2.16; Si2 0.88 -1.75 1.45; H3 -0.21 -2.73 1.61; Cl4 2.43 -2.13 2.75; Si(s) 1.43 -1.58 -0.91; Cl(l) -1.79 -4.96 1.07; Cl(l) 1.63 -4.63 0.74; Cl(l) -0.62 2.20 -0.09"}, "doubts": ["Some of these results are doubtful; see the notes after them."], "notes_on_the_results": {"doubts": ["SiHCl2*, with the layer, moves an atom of the slab by about 1.82 Å, so it doesn't simply lie on the face as that was cut.", "In rev-vdW-DF2 1 of 5 starts of SiHCl2* on the clean face didn't stay as they were. The lowest of those became SiCl2* + H*, 0.32 eV below the given state, which may be short-lived."]}, "run_times": ["a search for a fragment's layers with the learned potential PET-MAD (102 atoms): 2,910 s on 16 vCPUs (AMD EPYC).", "anneals by molecular dynamics, and relaxations with a learned potential, and not DFT (94 atoms): 142 s on one shared H100.", "relaxations with a learned potential, and not DFT, 2 runs (94 to 98 atoms): 1 to 2 s each on one shared H100.", "rev-vdW-DF2 relaxation of a slab in our DFT code, 8 runs (94 to 98 atoms): 66 to 220 s each on 16 vCPUs (AMD EPYC, Intel Xeon).", "rev-vdW-DF2 single point on a slab in our DFT code, with a search for lower electronic states, 5 runs (94 to 98 atoms): 21 to 281 s each on 16 vCPUs (AMD EPYC, Intel Xeon).", "a search for a fragment's poses with the learned potential PET-MAD (88 atoms): 432 s on 16 vCPUs (AMD EPYC).", "a search for a fragment's poses among spectators with the learned potential PET-MAD (98 atoms): 1,360 s on 16 vCPUs (Intel Xeon).", "r²SCAN+rVV10 single point on a slab in our DFT code, with a search for lower electronic states, 3 runs (94 to 98 atoms): 101 to 152 s each on 16 vCPUs (AMD EPYC).", "optB88-vdW single point on a slab in our DFT code, with a search for lower electronic states, 3 runs (94 to 98 atoms): 38 to 48 s each on 16 vCPUs (AMD EPYC).", "RPBE single point on a slab in our DFT code, with a search for lower electronic states, 3 runs (94 to 98 atoms): 50 to 87 s each on 16 vCPUs (AMD EPYC, Intel Xeon).", "rev-vdW-DF2 force constants of an adsorbate by finite differences in our DFT code (98 atoms): 737 s on 16 vCPUs (Intel Xeon)."]}